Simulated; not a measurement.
{"material": "amorphous Sn₅₂Ga₂₈In₂₀ oxide", "nominal_atomic_percent": {"Ga": 10.14, "In": 7.25, "O": 63.77, "Sn": 18.84}, "how_its_cells_were_made": "The learned potential PET-MAD-S 1.6 cooled 6 melts of about 101 atoms (starting temperature 3300 to 3900 K) at 73 to 85 K/ps, with its pressure corrected to DFT's, to 45% of their starting temperature, and then to 300 K in a few ps. VASP, in r²SCAN+rVV10 without spin, then relaxed each glass's atoms and volume at 0 K. Springs kept the hot anions from pairing. So fast a quench leaves more disorder than a real glass has, and the composition may really crystallise or unmix.", "cell": "Number 4 of 6. One cell's values scatter about the glass's.", "atoms_in_the_cell": {"Ga": 11, "In": 7, "O": 65, "Sn": 19}, "structure": {"method": "A learned potential's quench, last relaxed in r²SCAN+rVV10 by our DFT code.", "cubic_cell_side_angstrom": 10.823, "positions_angstrom": {"Ga": [[0.2, 8.38, 5.97], [10.63, 4.84, 5.55], [2.4, 1.4, 1.99], [1.43, 7.17, 8.69], [2.73, 5.42, 6.54], [0.64, 10.37, 3.82], [5.56, 8.6, 2.7], [7.33, 3.8, 4.73], [3.24, 1.62, 7.61], [7.08, 10.16, 0.28], [0.08, 7.23, 2.55]], "In": [[5.83, 3.89, 7.63], [7.99, 2.49, 0.1], [8.32, 8.27, 4.22], [5.37, 5.21, 1.81], [7.46, 0.7, 5.86], [5.83, 1.53, 2.44], [0.47, 1.42, 6.08]], "O": [[8.84, 6.81, 2.74], [7.36, 3.15, 9.07], [9.74, 8.82, 7.32], [2.13, 2.98, 3.06], [4.06, 1.41, 1.2], [4.8, 4.17, 9.49], [0.93, 3.84, 10.35], [10.24, 6.51, 6.19], [1.95, 7.02, 2.36], [1.98, 5.37, 8.23], [5.0, 1.86, 8.19], [10.24, 10.37, 2.32], [0.36, 10.58, 9.41], [5.51, 0.12, 6.14], [7.48, 10.5, 7.82], [4.49, 7.46, 1.8], [10.49, 7.1, 9.11], [5.25, 10.35, 3.12], [3.98, 4.9, 3.64], [7.96, 7.59, 9.49], [7.44, 2.0, 3.98], [9.3, 4.97, 8.44], [4.07, 6.57, 10.09], [0.75, 10.15, 5.67], [6.24, 0.79, 10.14], [5.77, 9.19, 10.09], [0.99, 1.11, 0.83], [10.55, 3.38, 6.64], [7.22, 8.82, 1.65], [1.63, 7.65, 6.86], [2.63, 8.42, 9.15], [10.65, 1.34, 4.11], [3.4, 4.63, 1.08], [1.66, 4.84, 5.09], [8.37, 10.34, 4.37], [3.97, 6.73, 6.44], [7.47, 2.84, 6.45], [1.56, 6.28, 10.58], [9.72, 2.14, 9.6], [5.37, 8.45, 7.66], [6.23, 7.71, 4.18], [6.56, 6.29, 0.43], [4.73, 1.95, 4.12], [10.24, 7.98, 0.91], [7.05, 4.61, 2.98], [8.86, 10.09, 10.44], [6.08, 3.13, 0.96], [9.44, 1.05, 7.1], [0.16, 5.29, 2.67], [6.41, 5.99, 7.95], [9.23, 2.8, 1.82], [1.42, 1.74, 7.9], [1.93, 9.36, 0.93], [10.65, 8.35, 4.07], [2.75, 1.5, 5.72], [2.91, 2.48, 9.76], [7.8, 7.46, 6.15], [9.09, 5.33, 0.55], [6.1, 4.85, 5.63], [9.15, 4.36, 4.52], [3.57, 10.59, 8.02], [2.36, 0.11, 3.33], [3.45, 9.13, 5.29], [3.73, 3.8, 6.63], [7.6, 0.75, 1.51]], "Sn": [[5.91, 6.83, 6.04], [5.88, 7.22, 9.48], [9.0, 1.05, 3.01], [2.91, 7.72, 0.54], [2.92, 4.72, 9.95], [9.04, 4.69, 2.54], [0.09, 9.92, 0.49], [3.36, 8.69, 7.21], [8.28, 7.3, 0.74], [10.54, 5.32, 10.04], [0.92, 1.84, 9.81], [5.59, 10.52, 8.33], [4.03, 0.06, 4.69], [8.92, 6.93, 7.75], [2.19, 5.03, 2.68], [4.85, 2.29, 10.32], [8.97, 3.0, 7.86], [3.38, 3.24, 4.71], [9.36, 10.39, 8.49]]}}, "density": {"method": "The volume that VASP's r²SCAN+rVV10 gave after the learned potential's quench.", "known_error": "It was 4% from the measured density (root mean square) in 45 oxide glasses and dense films.", "g_per_cm3": 6.37}, "thermal_conductivity": {"method": "Calculated by the harmonic theory of Allen and Feldman, in r²SCAN+rVV10 without spin, by our plane-wave PAW DFT code. That relaxed the cell's atoms again at its volume, to 0.003 eV/Å, and found its force constants by perturbation theory, at 500 eV and Γ. They were interpolated to 4×4×4 wavevectors, with the long-ranged forces of the Born charges. A mode's diffusivity sums its couplings to the others by the heat flux, and we gave that sum's delta function a Gaussian's standard deviation of 1.1 meV, which is four spacings of the lower half of the modes. The modes have Bose–Einstein statistics, and the structure is frozen at every temperature. Anharmonicity, the long free paths of sound waves, any electrons' heat and a film's interfaces are left out.", "known_error": "It usually reads low, and it failed its check on films. For about 55 bulk oxide glasses at room temperature, it gave a median 0.8 of the measured value, and 0.65 to 1.1 for eight in ten. About a quarter of those were measured as diffusivities, which we multiplied by our own heat capacities. For 19 oxide and nitride films the median was 0.8 too, but that range was 0.5 to 1.6, and it predicted the changes between one laboratory's films no better than assuming none. In–Zn and In–Ga–Zn oxides read 0.45 to 0.75, and no oxide of Hf or Zr could be checked. Other temperatures are nearly unchecked, and the cold values can be much lower still, as Si₃N₄'s was at 100 K.", "at_300_k_w_per_m_k": 0.866, "along_x_y_and_z_at_300_k_w_per_m_k": [0.886, 0.808, 0.904], "by_temperature_w_per_m_k": {"100 K": 0.459, "150 K": 0.619, "200 K": 0.731, "250 K": 0.81, "300 K": 0.866, "400 K": 0.934, "500 K": 0.971, "600 K": 0.993}}, "dielectric_response": {"method": "Perturbation theory in r²SCAN+rVV10 by our DFT code, on a shifted 2×2×2 mesh, with the ions' part from the harmonic modes at Γ. One soft mode can dominate that part in a cell.", "known_error": "These weren't themselves checked against measurements. In 356 oxide cells both constants were a median 2% above those of a method in VASP, whose static constant erred by about 25% against measured oxides. That one was 1.6 to 1.8 times too high for five of nine films with much La or Zr, and only 0.4 to 0.6 of the four highest measured constants, those of Nb₂O₅, SrTa₂O₆, LaLuO₃ and a bismuth borate.", "electronic_dielectric_constant": 4.15, "static_dielectric_constant": 13.7, "mean_born_charges_e": {"Ga": 3.06, "In": 3.4, "O": -2.08, "Sn": 4.08}}, "run_times": ["r²SCAN+rVV10 relaxation, perturbation theory with a field and Allen–Feldman sums in our DFT code (102 atoms): 613 s on 16 vCPUs (AMD EPYC)."]}